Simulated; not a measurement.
{"material": "HfSi on diamond(110)", "family": "contacts to diamond", "design": {"semiconductor": "diamond", "face": "(110)", "contact": "HfSi", "termination": null}, "name": "HfSi on diamond(110)", "semiconductor": "diamond", "semiconductor_face": "(110)", "contact": "HfSi", "contact_structure": "FeB type", "contact_space_group": "Pnma", "spin": "none, so any magnetic order is left out", "terminating_element": null, "segregated_element": null, "method": "Periodic cells of alternating semiconductor and contact, each with two interfaces and its own orientation of the contact, which takes the strain. The learned potential PET-MAD chose each cell's endings and arrangement. Our DFT code then relaxed all but the semiconductor's middle in r²SCAN (PAW, 480 eV). A barrier joins r²SCAN's Fermi level to the bulk's HSE06 band edges through the electrostatic potential in that middle, with spin–orbit coupling in the valence edge. It and the interface energy are means of the cell's two interfaces. The interface energy is against the bulk semiconductor and the strained contact, whose strain energy is the learned potential's, at the chemical potentials given, which are in the middle of any range that is left free, and against the pure element for any added atoms. That with no reservoir has each cell at the potentials that favour it least, of those that the two crystals allow. A relaxation has settled once its forces are under 0.12 eV/Å and the next step promises under 0.03 eV, or once they are under 0.35 eV/Å and two steps have gained under 0.03 eV.", "check_against_measurements": {"summary": "This method failed its comparison with measurements on such contacts. Against published hole barriers of 38 contacts on bare or terminated diamond, it was 0.62 eV off (root mean square), and 0.31 eV too high on average. The difference between two contacts or terminations was 0.66 eV off, which ties with the 0.67 eV of predicting none. Compounds and interface energies are unchecked. That comparison came before terminated faces were made to keep their order, and a rerun of most of those cases was no better. The calculated gap is 5.30 eV, against a measured 5.47 (as quoted by Baumann and Nemanich, Journal of Applied Physics 83, 2072, 1998). So these values are this method's, and aren't known to be a real contact's.", "properties": {}}, "notes": ["every interface is clean and at 0 K; the search lets the outer 3 to 4 Å of each crystal mix, which for a reactive metal can take up most or all of the contact, as that may be only 11 Å thick", "the search is short and can miss the lowest arrangement, and the barriers have no image lowering or band bending", "the k-mesh is shifted to leave out the zone's centre, so states at a band's very edge aren't sampled; a negative barrier means that the Fermi level lies in the band, and its size is rough", "VASP supplied the band edges' small steps from the k-mesh to the true extrema, and the spin–orbit shift"], "electron_barrier_eV": 4.26, "hole_barrier_eV": 1.03, "hse06_band_gap_eV": 5.3, "interface_energy_J_per_m2": 3.82, "interface_energy_with_no_reservoir_J_per_m2": 4.2, "values_are": "means over the cells", "cells_without_a_result": 0, "barrier_standard_error_eV": 0.1, "barrier_standard_error_is": "from the 0.14 eV by which such a contact's cells usually scatter", "chemical_potentials_against_the_elements_eV": {"C": 0.0, "Hf": -0.86, "Si": -0.86}, "cells": [{"contact_face": "(100)", "contact_strains_percent": [-3.6, -5.6], "area_angstrom2": 35.9, "formula": "C96Hf20Si16", "electron_barrier_eV": 4.24, "hole_barrier_eV": 1.05, "interface_energy_J_per_m2": 3.72, "k_mesh": [6, 6, 1], "largest_force_eV_per_angstrom": 0.322, "relaxation_settled": true, "thickest_mixed_layer_angstrom": 0.0, "contact_atoms": 36, "contact_atoms_over_3.6_angstrom_from_the_semiconductors": 24, "structure_from_the_learned_potential": {"lattice_angstrom": [[5.035, 3.561, 0.0], [-5.035, 3.561, 0.0], [-0.013, -3.19, 32.105]], "species": ["Si", "Si", "Si", "Si", "Hf", "Hf", "Hf", "Hf", "C", "C", "C", "C", "C", "C", "C", "C", "C", "C", "C", "C", "C", "C", "C", "C", "C", "C", "C", "C", "C", "C", "C", "C", "C", "C", "C", "C", "C", "C", "C", "C", "C", "C", "C", "C", "C", "C", "C", "C", "C", "C", "C", "C", "C", "C", "C", "C", "C", "C", "C", "C", "C", "C", "C", "C", "C", "C", "C", "C", "C", "C", "C", "C", "C", "C", "C", "C", "C", "C", "C", "C", "C", "C", "C", "C", "C", "C", "C", "C", "C", "C", "C", "C", "C", "C", "C", "C", "C", "C", "C", "C", "C", "C", "C", "C", "Hf", "Hf", "Hf", "Hf", "Si", "Si", "Si", "Si", "Hf", "Hf", "Hf", "Hf", "Si", "Si", "Si", "Si", "Hf", "Hf", "Hf", "Hf", "Si", "Si", "Si", "Si", "Hf", "Hf", "Hf", "Hf"], "cartesian_positions_angstrom": [[0.147, 0.278, -10.878], [0.147, 3.839, -10.878], [-1.348, 5.596, -10.397], [-1.349, 2.036, -10.397], [1.286, 5.742, -9.064], [1.287, 2.18, -9.065], [3.773, 3.765, -8.473], [-1.262, 3.763, -8.473], [0.022, 6.197, -6.938], [0.026, 2.63, -6.938], [-2.524, 2.632, -6.929], [2.512, 2.633, -6.932], [-1.249, 1.798, -6.902], [-1.249, 5.359, -6.907], [1.272, 1.796, -6.883], [1.267, 5.364, -6.881], [-3.768, 4.436, -5.683], [1.265, 4.439, -5.682], [-2.519, 3.574, -5.672], [0.02, 3.569, -5.677], [3.788, 4.442, -5.664], [2.515, 3.577, -5.677], [-5.015, 3.573, -5.675], [-1.249, 4.442, -5.671], [-2.514, 2.672, -4.413], [0.014, 2.67, -4.414], [2.521, 2.672, -4.418], [-1.251, 1.785, -4.404], [0.011, 6.231, -4.414], [1.267, 1.772, -4.411], [1.268, 5.34, -4.409], [-1.25, 5.341, -4.405], [-2.518, 3.561, -3.147], [1.259, 4.451, -3.147], [0.0, 0.0, -3.147], [-1.259, 4.451, -3.147], [0.0, 3.561, -3.147], [-1.259, 0.89, -3.147], [2.518, 3.561, -3.147], [1.259, 0.89, -3.147], [-1.259, 5.341, -1.888], [-2.518, 2.67, -1.888], [1.259, 1.78, -1.888], [0.0, 6.231, -1.888], [1.259, 5.341, -1.888], [0.0, 2.67, -1.888], [-1.259, 1.78, -1.888], [2.518, 2.67, -1.888], [0.0, 0.0, -0.629], [-1.259, 4.451, -0.629], [2.518, 3.561, -0.629], [1.259, 0.89, -0.629], [-2.518, 3.561, -0.629], [1.259, 4.451, -0.629], [0.0, 3.561, -0.629], [-1.259, 0.89, -0.629], [1.259, 1.78, 0.629], [0.0, 6.231, 0.629], [-1.259, 1.78, 0.629], [2.518, 2.67, 0.629], [-1.259, 5.341, 0.629], [-2.518, 2.67, 0.629], [1.259, 5.341, 0.629], [0.0, 2.67, 0.629], [2.518, 3.561, 1.888], [1.259, 0.89, 1.888], [0.0, 3.561, 1.888], [-1.259, 0.89, 1.888], [0.0, 0.0, 1.888], [-1.259, 4.451, 1.888], [-2.518, 3.561, 1.888], [1.259, 4.451, 1.888], [-1.259, 1.78, 3.147], [2.518, 2.67, 3.147], [1.259, 5.341, 3.147], [0.0, 2.67, 3.147], [1.259, 1.78, 3.147], [0.0, 6.231, 3.147], [-1.259, 5.341, 3.147], [-2.518, 2.67, 3.147], [3.779, 4.453, 4.4], [1.252, 4.452, 4.402], [-1.262, 4.457, 4.404], [-3.776, 4.45, 4.4], [-0.008, 3.564, 4.412], [0.001, -0.002, 4.414], [2.515, 3.568, 4.411], [-2.515, 3.561, 4.41], [1.257, 5.35, 5.66], [-0.012, 6.217, 5.675], [-0.006, 2.656, 5.666], [2.521, 2.664, 5.672], [1.26, 1.786, 5.661], [-2.512, 2.659, 5.672], [-1.261, 1.796, 5.674], [-1.267, 5.357, 5.678], [-1.26, 4.421, 6.87], [3.778, 4.433, 6.876], [-3.78, 4.431, 6.9], [1.253, 4.431, 6.898], [-0.017, 0.036, 6.927], [-0.016, 3.592, 6.924], [2.528, 3.602, 6.93], [-2.511, 3.594, 6.932], [1.244, 2.466, 8.47], [1.242, 6.026, 8.471], [-1.247, 4.053, 9.06], [3.788, 4.055, 9.062], [1.152, 4.192, 10.393], [-3.883, 4.193, 10.393], [2.651, 2.39, 10.873], [-2.385, 2.39, 10.873], [-0.003, 2.41, 11.941], [-0.003, 5.97, 11.941], [-2.526, 4.186, 12.942], [2.51, 4.186, 12.942], [0.085, 0.629, 13.949], [0.085, 4.19, 13.949], [-1.328, 5.969, 14.544], [-1.328, 2.409, 14.544], [1.284, 2.41, 15.541], [1.284, 5.971, 15.541], [-1.234, 4.19, 16.559], [3.801, 4.19, 16.559], [-3.847, 4.192, 17.555], [1.189, 4.191, 17.555], [2.603, 2.41, 18.151], [-2.432, 2.41, 18.151], [-0.007, 2.413, 19.157], [-0.007, 5.974, 19.157], [-2.521, 4.19, 20.159], [2.514, 4.19, 20.159]]}, "structure_relaxed_in_r2scan": {"lattice_angstrom": [[5.035, 3.561, 0.0], [-5.035, 3.561, 0.0], [-0.021, -3.203, 31.957]], "species": ["Si", "Si", "Si", "Si", "Hf", "Hf", "Hf", "Hf", "C", "C", "C", "C", "C", "C", "C", "C", "C", "C", "C", "C", "C", "C", "C", "C", "C", "C", "C", "C", "C", "C", "C", "C", "C", "C", "C", "C", "C", "C", "C", "C", "C", "C", "C", "C", "C", "C", "C", "C", "C", "C", "C", "C", "C", "C", "C", "C", "C", "C", "C", "C", "C", "C", "C", "C", "C", "C", "C", "C", "C", "C", "C", "C", "C", "C", "C", "C", "C", "C", "C", "C", "C", "C", "C", "C", "C", "C", "C", "C", "C", "C", "C", "C", "C", "C", "C", "C", "C", "C", "C", "C", "C", "C", "C", "C", "Hf", "Hf", "Hf", "Hf", "Si", "Si", "Si", "Si", "Hf", "Hf", "Hf", "Hf", "Si", "Si", "Si", "Si", "Hf", "Hf", "Hf", "Hf", "Si", "Si", "Si", "Si", "Hf", "Hf", "Hf", "Hf"], "cartesian_positions_angstrom": [[0.137, 0.284, -10.871], [0.136, 3.845, -10.872], [-1.341, 5.6, -10.351], [-1.341, 2.039, -10.351], [1.288, 5.7, -9.106], [1.288, 2.141, -9.106], [3.787, 3.772, -8.394], [-1.25, 3.774, -8.395], [0.027, 6.181, -6.903], [0.025, 2.628, -6.906], [-2.526, 2.626, -6.905], [2.508, 2.625, -6.904], [-1.249, 1.809, -6.878], [-1.251, 5.368, -6.875], [1.265, 1.79, -6.898], [1.271, 5.344, -6.899], [-3.774, 4.434, -5.686], [1.263, 4.436, -5.681], [-2.524, 3.571, -5.677], [0.015, 3.572, -5.674], [3.783, 4.448, -5.65], [2.513, 3.569, -5.673], [-5.021, 3.567, -5.671], [-1.255, 4.445, -5.646], [-2.515, 2.666, -4.409], [0.009, 2.666, -4.408], [2.522, 2.665, -4.404], [-1.252, 1.778, -4.398], [0.012, 6.224, -4.404], [1.267, 1.779, -4.416], [1.265, 5.338, -4.41], [-1.249, 5.341, -4.397], [-2.518, 3.561, -3.147], [1.259, 4.451, -3.147], [0.0, 0.0, -3.147], [-1.259, 4.451, -3.147], [0.0, 3.561, -3.147], [-1.259, 0.89, -3.147], [2.518, 3.561, -3.147], [1.259, 0.89, -3.147], [-1.259, 5.341, -1.888], [-2.518, 2.67, -1.888], [1.259, 1.78, -1.888], [0.0, 6.231, -1.888], [1.259, 5.341, -1.888], [0.0, 2.67, -1.888], [-1.259, 1.78, -1.888], [2.518, 2.67, -1.888], [0.0, 0.0, -0.629], [-1.259, 4.451, -0.629], [2.518, 3.561, -0.629], [1.259, 0.89, -0.629], [-2.518, 3.561, -0.629], [1.259, 4.451, -0.629], [0.0, 3.561, -0.629], [-1.259, 0.89, -0.629], [1.259, 1.78, 0.629], [0.0, 6.231, 0.629], [-1.259, 1.78, 0.629], [2.518, 2.67, 0.629], [-1.259, 5.341, 0.629], [-2.518, 2.67, 0.629], [1.259, 5.341, 0.629], [0.0, 2.67, 0.629], [2.518, 3.561, 1.888], [1.259, 0.89, 1.888], [0.0, 3.561, 1.888], [-1.259, 0.89, 1.888], [0.0, 0.0, 1.888], [-1.259, 4.451, 1.888], [-2.518, 3.561, 1.888], [1.259, 4.451, 1.888], [-1.259, 1.78, 3.147], [2.518, 2.67, 3.147], [1.259, 5.341, 3.147], [0.0, 2.67, 3.147], [1.259, 1.78, 3.147], [0.0, 6.231, 3.147], [-1.259, 5.341, 3.147], [-2.518, 2.67, 3.147], [3.78, 4.453, 4.409], [1.262, 4.451, 4.396], [-1.26, 4.454, 4.406], [-3.781, 4.449, 4.392], [-0.004, 3.566, 4.406], [-0.006, 0.0, 4.41], [2.527, 3.563, 4.405], [-2.516, 3.566, 4.407], [1.259, 5.344, 5.645], [-0.011, 6.219, 5.675], [-0.009, 2.658, 5.67], [2.524, 2.66, 5.674], [1.258, 1.779, 5.642], [-2.506, 2.66, 5.675], [-1.256, 1.792, 5.679], [-1.261, 5.353, 5.678], [-1.263, 4.447, 6.898], [3.771, 4.445, 6.896], [-3.78, 4.42, 6.873], [1.261, 4.42, 6.872], [-0.024, 0.047, 6.9], [-0.022, 3.608, 6.897], [2.534, 3.602, 6.907], [-2.503, 3.607, 6.903], [1.25, 2.457, 8.391], [1.252, 6.018, 8.391], [-1.247, 4.091, 9.103], [3.788, 4.089, 9.103], [1.158, 4.192, 10.35], [-3.877, 4.192, 10.35], [2.636, 2.386, 10.871], [-2.399, 2.386, 10.871], [0.001, 2.407, 11.903], [0.0, 5.967, 11.903], [-2.541, 4.176, 12.954], [2.495, 4.176, 12.954], [0.06, 0.624, 13.886], [0.06, 4.185, 13.886], [-1.344, 5.964, 14.518], [-1.344, 2.404, 14.518], [1.263, 2.405, 15.441], [1.263, 5.966, 15.441], [-1.255, 4.183, 16.518], [3.781, 4.183, 16.518], [-3.863, 4.184, 17.441], [1.173, 4.184, 17.441], [2.577, 2.403, 18.073], [-2.459, 2.403, 18.073], [-0.024, 2.412, 19.004], [-0.024, 5.972, 19.004], [-2.52, 4.181, 20.055], [2.515, 4.181, 20.055]]}}, {"contact_face": "(010)", "contact_strains_percent": [3.7, -3.6], "area_angstrom2": 35.9, "formula": "C96Hf14Si14", "electron_barrier_eV": 4.29, "hole_barrier_eV": 1.01, "interface_energy_J_per_m2": 3.92, "k_mesh": [6, 4, 1], "largest_force_eV_per_angstrom": 0.32, "relaxation_settled": true, "thickest_mixed_layer_angstrom": 0.0, "contact_atoms": 28, "contact_atoms_over_3.6_angstrom_from_the_semiconductors": 20, "structure_from_the_learned_potential": {"lattice_angstrom": [[5.035, 0.0, 0.0], [0.0, 7.121, 0.0], [-1.247, 1.774, 28.693]], "species": ["Hf", "Hf", "Si", "Si", "Hf", "Hf", "Si", "Si", "C", "C", "C", "C", "C", "C", "C", "C", "C", "C", "C", "C", "C", "C", "C", "C", "C", "C", "C", "C", "C", "C", "C", "C", "C", "C", "C", "C", "C", "C", "C", "C", "C", "C", "C", "C", "C", "C", "C", "C", "C", "C", "C", "C", "C", "C", "C", "C", "C", "C", "C", "C", "C", "C", "C", "C", "C", "C", "C", "C", "C", "C", "C", "C", "C", "C", "C", "C", "C", "C", "C", "C", "C", "C", "C", "C", "C", "C", "C", "C", "C", "C", "C", "C", "C", "C", "C", "C", "C", "C", "C", "C", "C", "C", "C", "C", "Si", "Si", "Hf", "Hf", "Si", "Si", "Hf", "Hf", "Si", "Hf", "Hf", "Si", "Hf", "Hf", "Si", "Si", "Si", "Hf", "Hf", "Si"], "cartesian_positions_angstrom": [[0.609, 5.64, -10.674], [4.409, 2.077, -10.678], [1.888, 3.044, -10.615], [3.129, 6.604, -10.616], [2.236, 1.126, -8.744], [2.785, 4.682, -8.742], [0.258, 3.907, -8.443], [4.766, 0.354, -8.438], [2.49, 6.205, -6.987], [2.526, 2.645, -6.99], [3.782, 1.79, -6.918], [1.232, 5.357, -6.919], [0.01, 2.673, -6.905], [5.002, 6.236, -6.909], [1.238, 1.797, -6.878], [3.779, 5.357, -6.875], [2.506, 0.008, -5.694], [2.51, 3.571, -5.7], [3.769, 0.882, -5.676], [1.248, 4.446, -5.68], [1.251, 0.889, -5.662], [3.769, 4.444, -5.665], [5.026, 3.567, -5.651], [-0.004, 0.007, -5.654], [2.513, 6.229, -4.421], [2.514, 2.675, -4.425], [3.77, 1.781, -4.41], [1.256, 5.339, -4.412], [1.255, 1.782, -4.403], [3.768, 5.335, -4.407], [-0.006, 2.673, -4.401], [-0.007, 6.23, -4.405], [0.0, 0.0, -3.147], [3.777, 4.451, -3.147], [0.0, 3.561, -3.147], [3.777, 0.89, -3.147], [2.518, 0.0, -3.147], [1.259, 4.451, -3.147], [2.518, 3.561, -3.147], [1.259, 0.89, -3.147], [1.259, 1.78, -1.888], [0.0, 6.231, -1.888], [1.259, 5.341, -1.888], [0.0, 2.67, -1.888], [3.777, 1.78, -1.888], [2.518, 6.231, -1.888], [3.777, 5.341, -1.888], [2.518, 2.67, -1.888], [2.518, 3.561, -0.629], [1.259, 0.89, -0.629], [2.518, 0.0, -0.629], [1.259, 4.451, -0.629], [0.0, 3.561, -0.629], [3.777, 0.89, -0.629], [0.0, 0.0, -0.629], [3.777, 4.451, -0.629], [3.777, 5.341, 0.629], [2.518, 2.67, 0.629], [3.777, 1.78, 0.629], [2.518, 6.231, 0.629], [1.259, 5.341, 0.629], [0.0, 2.67, 0.629], [1.259, 1.78, 0.629], [0.0, 6.231, 0.629], [0.0, 0.0, 1.888], [3.777, 4.451, 1.888], [0.0, 3.561, 1.888], [3.777, 0.89, 1.888], [2.518, 0.0, 1.888], [1.259, 4.451, 1.888], [2.518, 3.561, 1.888], [1.259, 0.89, 1.888], [1.259, 1.78, 3.147], [0.0, 6.231, 3.147], [1.259, 5.341, 3.147], [0.0, 2.67, 3.147], [3.777, 1.78, 3.147], [2.518, 6.231, 3.147], [3.777, 5.341, 3.147], [2.518, 2.67, 3.147], [0.007, 3.56, 4.403], [2.518, -0.005, 4.403], [3.778, 0.891, 4.406], [3.779, 4.446, 4.406], [2.517, 3.559, 4.411], [0.005, -0.002, 4.411], [1.264, 4.45, 4.422], [1.263, 0.892, 4.418], [0.004, 2.667, 5.659], [3.785, 1.782, 5.659], [3.78, 5.346, 5.655], [2.523, 6.229, 5.662], [2.531, 2.662, 5.675], [5.04, 6.224, 5.675], [1.269, 5.346, 5.7], [1.264, 1.79, 5.696], [-0.008, 3.578, 6.873], [2.533, 0.018, 6.873], [3.801, 4.455, 6.911], [3.759, 0.896, 6.916], [2.539, 3.572, 6.915], [5.024, 0.012, 6.916], [1.283, 4.423, 6.992], [1.244, 0.865, 6.99], [4.052, 5.676, 8.452], [3.515, 2.115, 8.454], [0.988, 2.89, 8.738], [1.543, 6.456, 8.74], [0.642, 4.816, 10.611], [1.882, 1.257, 10.616], [4.4, 0.292, 10.673], [3.162, 3.851, 10.674], [3.237, 1.858, 12.488], [0.652, 2.845, 12.469], [1.877, 6.402, 12.468], [4.326, 5.418, 12.49], [3.148, 3.838, 14.345], [4.414, 0.279, 14.345], [0.698, 4.831, 14.345], [1.828, 1.269, 14.345], [3.234, 1.858, 16.201], [0.65, 2.844, 16.22], [1.877, 6.403, 16.22], [4.326, 5.419, 16.202]]}, "structure_relaxed_in_r2scan": {"lattice_angstrom": [[5.035, 0.0, 0.0], [0.0, 7.121, 0.0], [-1.257, 1.779, 28.889]], "species": ["Hf", "Hf", "Si", "Si", "Hf", "Hf", "Si", "Si", "C", "C", "C", "C", "C", "C", "C", "C", "C", "C", "C", "C", "C", "C", "C", "C", "C", "C", "C", "C", "C", "C", "C", "C", "C", "C", "C", "C", "C", "C", "C", "C", "C", "C", "C", "C", "C", "C", "C", "C", "C", "C", "C", "C", "C", "C", "C", "C", "C", "C", "C", "C", "C", "C", "C", "C", "C", "C", "C", "C", "C", "C", "C", "C", "C", "C", "C", "C", "C", "C", "C", "C", "C", "C", "C", "C", "C", "C", "C", "C", "C", "C", "C", "C", "C", "C", "C", "C", "C", "C", "C", "C", "C", "C", "C", "C", "Si", "Si", "Hf", "Hf", "Si", "Si", "Hf", "Hf", "Si", "Hf", "Hf", "Si", "Hf", "Hf", "Si", "Si", "Si", "Hf", "Hf", "Si"], "cartesian_positions_angstrom": [[0.59, 5.641, -10.723], [4.439, 2.081, -10.723], [1.935, 3.117, -10.668], [3.094, 6.678, -10.668], [2.246, 1.241, -8.767], [2.786, 4.802, -8.768], [0.237, 3.882, -8.449], [4.794, 0.321, -8.448], [2.5, 6.193, -6.948], [2.53, 2.635, -6.947], [3.798, 1.805, -6.912], [1.229, 5.366, -6.916], [0.014, 2.675, -6.898], [5.013, 6.233, -6.899], [1.239, 1.803, -6.863], [3.79, 5.359, -6.86], [2.516, 0.012, -5.698], [2.515, 3.576, -5.695], [3.78, 0.889, -5.678], [1.25, 4.45, -5.682], [1.256, 0.886, -5.666], [3.779, 4.447, -5.658], [5.031, 3.566, -5.647], [0.002, 0.009, -5.653], [2.519, 6.237, -4.418], [2.51, 2.672, -4.418], [3.769, 1.786, -4.406], [1.266, 5.344, -4.408], [1.262, 1.774, -4.401], [3.771, 5.343, -4.396], [0.002, 2.663, -4.399], [0.002, 6.228, -4.405], [0.0, 0.0, -3.147], [3.777, 4.451, -3.147], [0.0, 3.561, -3.147], [3.777, 0.89, -3.147], [2.518, 0.0, -3.147], [1.259, 4.451, -3.147], [2.518, 3.561, -3.147], [1.259, 0.89, -3.147], [1.259, 1.78, -1.888], [0.0, 6.231, -1.888], [1.259, 5.341, -1.888], [0.0, 2.67, -1.888], [3.777, 1.78, -1.888], [2.518, 6.231, -1.888], [3.777, 5.341, -1.888], [2.518, 2.67, -1.888], [2.518, 3.561, -0.629], [1.259, 0.89, -0.629], [2.518, 0.0, -0.629], [1.259, 4.451, -0.629], [0.0, 3.561, -0.629], [3.777, 0.89, -0.629], [0.0, 0.0, -0.629], [3.777, 4.451, -0.629], [3.777, 5.341, 0.629], [2.518, 2.67, 0.629], [3.777, 1.78, 0.629], [2.518, 6.231, 0.629], [1.259, 5.341, 0.629], [0.0, 2.67, 0.629], [1.259, 1.78, 0.629], [0.0, 6.231, 0.629], [0.0, 0.0, 1.888], [3.777, 4.451, 1.888], [0.0, 3.561, 1.888], [3.777, 0.89, 1.888], [2.518, 0.0, 1.888], [1.259, 4.451, 1.888], [2.518, 3.561, 1.888], [1.259, 0.89, 1.888], [1.259, 1.78, 3.147], [0.0, 6.231, 3.147], [1.259, 5.341, 3.147], [0.0, 2.67, 3.147], [3.777, 1.78, 3.147], [2.518, 6.231, 3.147], [3.777, 5.341, 3.147], [2.518, 2.67, 3.147], [-0.001, 3.56, 4.398], [2.517, 0.002, 4.399], [3.778, 0.893, 4.407], [3.774, 4.448, 4.401], [2.512, 3.564, 4.408], [0.006, 0.007, 4.406], [1.254, 4.45, 4.417], [1.263, 0.897, 4.424], [-0.004, 2.667, 5.66], [3.779, 1.789, 5.66], [3.776, 5.35, 5.647], [2.524, 6.228, 5.663], [2.525, 2.67, 5.68], [5.027, 6.237, 5.683], [1.257, 5.361, 5.688], [1.26, 1.8, 5.7], [-0.019, 3.584, 6.858], [2.534, 0.025, 6.86], [3.792, 4.457, 6.899], [3.76, 0.892, 6.907], [2.538, 3.592, 6.909], [5.015, 0.033, 6.914], [1.269, 4.423, 6.943], [1.246, 0.862, 6.95], [4.016, 5.656, 8.458], [3.535, 2.094, 8.459], [0.99, 3.022, 8.76], [1.526, 6.582, 8.762], [0.675, 4.897, 10.664], [1.84, 1.337, 10.664], [4.37, 0.3, 10.724], [3.18, 3.861, 10.724], [3.249, 1.891, 12.56], [0.655, 2.933, 12.55], [1.86, 6.494, 12.55], [4.302, 5.452, 12.56], [3.169, 3.854, 14.445], [4.382, 0.294, 14.445], [0.722, 4.89, 14.443], [1.793, 1.329, 14.443], [3.249, 1.891, 16.329], [0.656, 2.933, 16.337], [1.86, 6.493, 16.336], [4.302, 5.451, 16.329]]}}], "notes_on_the_results": {"notes": ["the search could add or remove atoms at the chemical potentials given, as if from a reservoir, and the interface energy includes what that gained; had the two crystals been their only source, with pure elements left over, the same cells would give 4.20 J/m², or less if those elements reacted in turn"]}, "run_times": ["structure search with the learned potential PET-MAD, 4 runs (124 to 215 atoms): 666 to 1,680 s each on 16 vCPUs (AMD EPYC).", "r²SCAN relaxation in our DFT code, 2 runs (124 to 132 atoms): 128 to 273 s each on 16 vCPUs (Intel Xeon).", "r²SCAN single point in our DFT code (132 atoms): 516 s on 16 vCPUs (Intel Xeon).", "r²SCAN single point in our DFT code (124 atoms): 112 s on 16 vCPUs (Intel Xeon)."]}